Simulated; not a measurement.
{"formula": "Y3RhPt", "space_group": "P2_1/c", "property": "electric field gradients and quadrupole couplings", "method": {"name": "r²SCAN", "program": "dft", "known_error": "These runs use's own PAW data, which differ from the ground state's."}, "notes": ["The gradients are for atoms at rest. Vzz is the tensor's principal value of largest size. A site's number counts its element's sites in the structure's order.", "Spin–orbit coupling is left out, which can move the gradients at and beside Pt. In our tests it moved some heavy elements' by next to nothing, and Bi's in Bi₂Se₃ by over half.", "We haven't compared a gradient at Pt with measurement, so the known error doesn't cover it."], "caution": "Some of these results are doubtful; see the notes after them.", "values": {"sites": {"Y1": {"Vzz_1e21_V_per_m2": 4.44, "asymmetry": 0.24}, "Y2": {"Vzz_1e21_V_per_m2": 4.99, "asymmetry": 0.39}, "Y3": {"Vzz_1e21_V_per_m2": -5.66, "asymmetry": 0.4}, "Rh": {"Vzz_1e21_V_per_m2": 6.91, "asymmetry": 0.97}, "Pt": {"Vzz_1e21_V_per_m2": -23.5, "asymmetry": 0.33, "Vzz_axis": "at 60° to its shortest bond (to Y)"}}}, "structure": {"cell": {"a": 8.613, "b": 7.253, "c": 8.177, "beta": 106.05}, "sites": [["Y", "4e", 0.0518, 0.0035, 0.2175], ["Y", "4e", 0.2876, 0.6531, 0.1098], ["Y", "4e", 0.355, 0.1888, 1.0031], ["Rh", "4e", 0.0568, 0.1864, 0.5197], ["Pt", "4e", 0.4076, 0.5368, 0.8142]], "relaxed_in": "r²SCAN", "starting_structure": "a calculated one from the Alexandria database"}, "ground_state": {"method": "r²SCAN", "program": "dft", "energy_above_hull_meV_per_atom": 21, "magnetic_order": "none"}, "notes_on_the_results": {"notes": ["By Löwdin's projections in the DFT code, Pt's d orbitals hold 9.04 electrons, and dxy + dx²−y² − (dxz + dyz)/2 − dz² is 0.00, with z along the axis of Vzz. These counts move charge from anions to cations, so they compare only between sites with like neighbours, and to about 0.03 electron. A positive imbalance makes Vzz more positive, but uneven p orbitals, which aren't counted, often outweigh it.", "The gradient at Pt is what is left of large parts that cancel.", "At Y1, Y2, Y3 and Rh, a coarser mesh of k-points may change the gradient by up to a quarter, or by 0.04 × 10²¹ V/m² where it is small.", "Where the asymmetry is near 1, Vzz's sign and axis say little."]}, "run_times": {"this_property": ["r²SCAN single point with electric field gradients (20 atoms, 420 k-points): 57 s on 16 vCPUs (Intel Xeon).", "r²SCAN single point with electric field gradients on a coarser k-mesh as a check (20 atoms, 200 k-points): 3.9 min on 4 vCPUs (Intel Xeon).", "r²SCAN single point (20 atoms, 200 k-points): 21 s on 16 vCPUs (AMD EPYC).", "Together these used 36 vCPU-minutes."]}}